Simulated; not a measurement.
{"formula": "Sc2CuAl9", "space_group": "P4/mmm", "property": "Bader charges", "method": {"name": "r²SCAN, with Bader's analysis of the density", "program": "our DFT code", "known_error": "In our tests on over 100 crystals, our DFT code's and VASP's mean charges of an element differed by 0.01 e in the median, and by about 0.3 e at most, in perchlorates, where our DFT code's match a calculation with all the electrons."}, "notes": ["Sites are numbered by element in the order of the structure's list, and are given only where an element's atoms differ by 0.05 e or more.", "A Bader charge is not an oxidation state: in a salt it's usually smaller, and in an alloy it also counts how the atoms share the space.", "Our own script averages the atoms' charges, and gives any maximum of the density on a bond between two like atoms of a non-metal or metalloid to those atoms.", "Electrons between the atoms, as in an electride, count as an atom's unless the density has a maximum there."], "values": {"mean_charges_e": {"Sc": 1.26, "Cu": -0.81, "Al": -0.19}, "charges_of_unlike_sites_e": {"Al1": -0.42, "Al2": -0.44, "Al3": -0.38, "Al4": 0.09}, "mean_basin_volumes_Å3": {"Sc": 11.5, "Cu": 16.9, "Al": 17.3}}, "structure": {"cell": {"a": 4.037, "c": 12.016}, "sites": [["Sc", "2g", 0, 0, 0.329], ["Cu", "1a", 0, 0, 0], ["Al", "1c", 0.5, 0.5, 0], ["Al", "2e", 0, 0.5, 0.5], ["Al", "2h", 0.5, 0.5, 0.3293], ["Al", "4i", 0, 0.5, 0.1529]], "relaxed_in": "r²SCAN", "starting_structure": "a calculated one from the Alexandria database"}, "ground_state": {"method": "r²SCAN", "program": "our DFT code", "energy_above_hull_meV_per_atom": 73, "magnetic_order": "none"}, "run_times": {"this_property": ["Our DFT code, r²SCAN single point with Bader charges (12 atoms, 432 k-points): 20 s on 4 vCPUs (AMD EPYC)."]}}